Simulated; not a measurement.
{"formula": "CsUI6", "space_group": "R-3", "property": "band gap", "method": {"name": "HSE06, without phonons or spin–orbit coupling", "program": "dft", "known_error": "We have no test on such magnets, and in our tests on four magnetic dioxides of actinides HSE06 missed the measured gap by 0.3 eV on average."}, "notes": ["Whether the gap is direct is judged in the zone of the magnetic cell, which is twice as large as the crystal's primitive cell and folds its bands.", "Spin–orbit coupling, which is left out, splits a partly filled f shell, and may change this gap markedly.", "The remaining notes are on the crystal's structure and ground state.", "The ground state's moments on uranium are the spins alone, without the orbital moments that spin–orbit coupling brings. The real moments on uranium, and their order, may be quite different, or they may vanish.", "An order of f orbitals can distort a crystal far more here than it really does.", "r²SCAN+U can choose the wrong magnetic order, or give one to a crystal that really has none."], "values": {"band_gap_eV": 1.87, "gap_type": "indirect, but nearly direct", "least_direct_gap_eV": 1.89, "band_gap_with_spin_orbit_eV": null, "sizes_of_the_largest_moments_within_atomic_spheres_μB": {"U": 1.4}}, "structure": {"cell": {"a": 11.429, "c": 10.182}, "sites": [["Cs", "3a", 0, 0, 0], ["U", "3b", 0, 0, 0.5], ["I", "18f", 0.0556, 0.2312, 0.6679]], "relaxed_in": "r²SCAN+U (U = 1 eV on uranium)", "starting_structure": "a calculated one from the Alexandria database"}, "ground_state": {"method": "r²SCAN+U", "program": "dft", "energy_above_hull_meV_per_atom": 18, "band_gap_eV": 1.13, "band_gap_with_spin_orbit_eV": 1.02, "magnetic_order": "antiferromagnetic"}, "notes_on_the_results": {"notes": ["HSE06 with spin–orbit coupling isn't set up here for magnets. The change that the coupling makes in r²SCAN+U would leave a gap of 1.76 eV, but what it does to this partly filled shell there needn't hold in HSE06.", "The remaining notes are on the crystal's structure and ground state.", "The crystal's relaxation began in space group C2/m with 8 atoms in the primitive cell, and didn't keep that symmetry, though it ended within 0.03 Å of some that it had lacked."]}, "run_times": {"this_property": ["HSE06 single point with band energies (16 atoms, 12 k-points, bands at 9 k-points, spin-polarised): 22 min on 32 vCPUs (Intel Xeon).", "PBEsol+U single point, with its SCF unconverged (16 atoms, 4 k-points, spin-polarised): 93 s on 4 vCPUs (Intel Xeon).", "PBEsol+U single point, 2 runs (16 atoms, 4 k-points, spin-polarised): 23 s to 3.9 min each on 4 vCPUs (Intel Xeon).", "PBEsol+U search for the lowest filling of the orbitals (16 atoms, 4 k-points, spin-polarised, light settings): 7.3 min on 4 vCPUs (Intel Xeon).", "HSE06 single point with band energies, with its SCF unconverged, 2 runs (16 atoms, 12 k-points, bands at 9 k-points, spin-polarised): 3.6 to 7.9 min each on 32 vCPUs (Intel Xeon).", "Together these used 19 vCPU-hours."]}}